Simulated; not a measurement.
{"formula": "In(OH)3", "space_group": "R-3", "property": "relaxed structure and ground state", "method": {"name": "PBE", "program": "VASP 6.6.1", "in_general": "The crystal is relaxed with density functional theory in VASP, a plane-wave PAW code, using PBE, a GGA functional, with spin. DFT starts from a learned potential's guess (PET-MAD or PET-OMat) where that lies near the starting structure, and from the starting structure too where the guess goes far. A few collinear magnetic orders are tried wherever a moment survives, and the relaxation keeps the starting symmetry unless such an order lowers it. All this is at 0 K, for perfectly ordered crystals, without zero-point energy, spin–orbit coupling, a Hubbard U or long-range dispersion forces. VASP gives the energies, forces and stresses, and our own optimiser moves the atoms and the cell, with the stress corrected for the finite cutoff.", "caveats": ["The real crystal is cubic, with each H in one of two places at random. This is an ordered model of it."]}, "structure": {"cell": {"a": 11.438, "c": 6.932}, "sites": [["In", "3a", 0, 0, 0], ["In", "9e", 0.5, 0, 0], ["O", "18f", 0.0062, 0.1637, 0.1746], ["O", "18f", 0.0539, 0.2725, 0.6057], ["H", "18f", 0.0234, 0.5986, 0.6498], ["H", "18f", 0.0743, 0.8804, 0.7382]], "relaxed_in": "PBE", "starting_structure": "a calculated one from the Materials Project", "before_relaxation": {"space_group": "R-3", "cell": {"a": 11.299, "c": 6.842}, "sites": [["In", "3a", 0, 0, 0], ["In", "9e", 0.5, 0, 0], ["O", "18f", 0.0059, 0.1628, 0.1761], ["O", "18f", 0.0541, 0.2744, 0.6059], ["H", "18f", 0.0256, 0.6002, 0.6485], ["H", "18f", 0.0758, 0.8808, 0.7379]]}}, "values": {"volume_Å3_per_atom": 9.35, "density_g_per_cm3": 4.21, "formation_energy_eV_per_atom": -1.245, "band_gap_eV": 2.78, "least_direct_gap_eV": 2.86, "magnetic_order": "none"}, "notes_on_the_results": {"notes": ["Relaxed In(OH)₃: space group R-3, 28 atoms in the primitive cell, 9.35 Å³ per atom, 4.21 g/cm³", "Neighbours: In1 has 6 O at 2.20 Å [InO₆ octahedron]. In2 has 6 O (4 at 2.19 and 2 at 2.23 Å) [InO₆ octahedron, angles 87 to 93°]. O1 has 1 H at 1.00 Å and 2 In at 2.19 and 2.20 Å (In–O–In 133°). O2 has 1 H at 1.00 Å and 2 In at 2.19 and 2.23 Å (In–O–In 131°). H1 has 1 O at 1.00 Å, and faces 1 O at 1.86 Å (O–H···O 175°). H2 has 1 O at 1.00 Å, and faces 1 O at 1.70 Å (O–H···O 173°).", "Formation energy: −1.245 eV per atom, from tetragonal In (space group I4/mmm), O₂ molecules and H₂ molecules.", "Magnetism: no moments survive from a start with parallel spins.", "Band gap (PBE): 2.78 eV, indirect, from the zone-boundary point k = (0, 1, 0.5) to Γ. The least direct gap is 2.86 eV, at Γ. Here k is in the reciprocal axes of the conventional cell."]}, "run_times": {"this_calculation": ["The learned potential PET-MAD, first guess at the structure, which DFT may not use (28 atoms): 15 s on 4 vCPUs (AMD EPYC).", "VASP, PBE single point, 2 runs (28 atoms): 53 s (3×3×3 k-mesh, spin-polarised, light settings) and 2.6 min (80 k-points) on 32 vCPUs (AMD EPYC).", "The learned potential PET-OMat, finite-difference Hessian to precondition DFT's relaxation (28 atoms): 11 s on 4 vCPUs (Intel Xeon).", "VASP, PBE relaxation (28 atoms, 3×3×3 k-mesh, 3 steps): 86 s on 32 vCPUs (AMD EPYC).", "VASP, PBE single point with band energies (28 atoms, 32 k-points, bands at 47 k-points): 2.4 min on 32 vCPUs (AMD EPYC).", "Together these used 3.9 vCPU-hours."]}}